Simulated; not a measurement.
{"formula": "Rh3As2", "space_group": "P-4m2", "property": "orbital make-up of the electronic states", "method": {"name": "r²SCAN, with Löwdin's projections of the states", "program": "our DFT code", "known_error": "In our tests on 61 crystals, our DFT code and VASP agreed within 0.05 eV on a centre and 1 point on a share nine times in ten, but another choice of orbitals often changes a share by 10 to 60% of itself, and typically moves a centre by 0.1 eV, or by 0.3 for an early metal's d and 0.7 for a metal's p."}, "notes": ["Our DFT code projects the states on free atoms' orbitals, made orthogonal by Löwdin's method, and our own script averages over energy, so counts and shares are approximate.", "A shell's centre is the mean energy of the middle 80% of its filled states, over all its element's atoms, and its marks are the means around their 10% and 90% points. Its count includes its share of the bonds, so a formally empty shell has one too.", "Energies are from the Fermi level, and states are counted down to −12 eV, or −17 for As 4s and As 4p. A shell may have gaps between its marks, so its centre is a mean and needn't be a level. Weight in a distant band can pull a mark far out, and the centre too.", "Densities of states are of both spins, and are converged to about 5%, except beside narrow peaks and in dips. Those at the Fermi level are averaged over about 0.1 eV, so beside a steep edge they take in its tail.", "The rest of the states lies in shells that aren't named, such as most elements' outer s, or in no orbital, as between the atoms. Most metals' empty p shells aren't projected on, so their neighbours' counts and shares take in part of that weight."], "structure": {"cell": {"a": 3.469, "c": 6.42}, "sites": [["Rh", "1a", 0, 0, 0], ["Rh", "2g", 0, 0.5, 0.3668], ["As", "2g", 0, 0.5, 0.744]], "relaxed_in": "r²SCAN", "starting_structure": "a calculated one from the Alexandria database"}, "values": {"filled_shells": {"Rh 4d": {"electrons_per_atom": 8.3, "centre_eV": -2.41, "lower_mark_eV": -5.1, "upper_mark_eV": -0.7}, "As 4s": {"electrons_per_atom": 1.5, "centre_eV": -12.1, "lower_mark_eV": -12.8, "upper_mark_eV": -8.0}, "As 4p": {"electrons_per_atom": 3.3, "centre_eV": -4.61, "lower_mark_eV": -6.3, "upper_mark_eV": -1.3}}, "states_at_the_fermi_level_per_eV_per_atom": 0.47, "mean_states_per_eV_per_atom_in_ranges_from_the_fermi_level": {"−1.5 to 0 eV": 1.28, "−0.3 to 0 eV": 0.61, "0 to 0.3 eV": 0.42, "0 to 1.5 eV": 0.22}, "shares_at_the_fermi_level_percent": {"Rh 4d": 69, "As 4p": 21, "As 4s": 5, "the rest": 6}, "states_at_the_fermi_level_per_eV_per_atom_of_its_element": {"Rh 4d": 0.54, "As 4s": 0.054, "As 4p": 0.24}}, "ground_state": {"method": "r²SCAN", "program": "our DFT code", "energy_above_hull_meV_per_atom": 53, "magnetic_order": "none"}, "notes_on_the_results": {"notes": ["Within 1.5 eV of the Fermi level the density of states, per eV and atom and averaged over about 0.1 eV, is highest (2.01) at −0.95 eV. It stays above half of that from −2.28 to −0.38 eV, which reaches beyond those 1.5 eV. Within 1.5 eV of the Fermi level it is lowest (0.080) at +0.75 eV."]}, "run_times": {"this_property": ["Our DFT code, r²SCAN single point with density of states (5 atoms, 600 k-points, 3,610-point k-mesh for the density of states): 47 s on 4 vCPUs (AMD EPYC)."]}}